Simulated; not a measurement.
{"formula": "Ca2AuGe", "space_group": "P2_1/m", "property": "Mössbauer parameters", "of": {"nucleus": "197Au"}, "method": {"name": "r²SCAN", "program": "dft", "known_error": "Those of linear gold(I) were 11 to 38% too small, and those of square-planar gold(III) up to 1.9 mm/s off, most of all where the measured one is near zero."}, "notes": ["Spin–orbit coupling is left out, which can move the gradients at and beside Au. In our tests it moved some heavy elements' by next to nothing, and Bi's in Bi₂Se₃ by over half.", "Where the asymmetry is near 1, the signs and Vzz's axis say little.", "The line was fitted to shifts from −1.47 to +2.45 mm/s, so one outside that range may be further off."], "structure": {"cell": {"a": 5.775, "b": 4.514, "c": 8.223, "beta": 109.78}, "sites": [["Ca", "2e", 0.2071, 0.25, 0.4235], ["Ca", "2e", 0.717, 0.25, 0.9337], ["Au", "2e", 0.1559, 0.25, 0.7828], ["Ge", "2e", 0.6406, 0.25, 0.2882]], "relaxed_in": "r²SCAN", "starting_structure": "a calculated one from the Alexandria database"}, "values": {"sites": {"Au": {"isomer_shift_mm_per_s": null, "quadrupole_splitting_mm_per_s": 4.61, "Vzz_1e21_V_per_m2": 39.2, "asymmetry": 0.83, "Vzz_axis": "at 89° to its shortest bond (to Ge)"}}}, "ground_state": {"method": "r²SCAN", "program": "dft", "energy_above_hull_meV_per_atom": 50, "magnetic_order": "none"}, "notes_on_the_results": {"notes": ["The parameters are for atoms at rest. Velocities are for the γ ray of 77.3 keV. The splitting has the sign of eQVzz, for the ground level's tabulated quadrupole moment Q of +547 mb (Stone, IAEA, INDC(NDS)-0833, 2021).", "At Au the isomer shift comes out as +5.57 mm/s.", "By Löwdin's projections in the DFT code, Au's d orbitals hold 9.65 electrons, and dxy + dx²−y² − (dxz + dyz)/2 − dz² is −0.05, with z along the axis of Vzz. These counts move charge from anions to cations, so they compare only between sites with like neighbours, and to about 0.03 electron. A positive imbalance makes Vzz more positive, but uneven p orbitals, which aren't counted, often outweigh it.", "The isomer shift is against a source in Pt, from the density at the nucleus by a straight line that is fitted to the measured shifts of 12 sites. It misses those by nearly a fifth of their range, so the shift isn't given as a value."]}, "run_times": {"this_property": ["r²SCAN single point with electric field gradients (8 atoms, 1,944 k-points): 44 s on 16 vCPUs (Intel Xeon).", "r²SCAN single point with electric field gradients on a coarser k-mesh as a check (8 atoms, 880 k-points): 2.0 min on 4 vCPUs (Intel Xeon).", "r²SCAN single point (8 atoms, 480 k-points): 13 s on 16 vCPUs (AMD EPYC).", "Together these used 23 vCPU-minutes."]}}